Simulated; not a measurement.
{"material": "Mo(110) on SrMoO₃(110) (cubic perovskite structure)", "family": "metal films on metallic oxides", "design": {"metal": "Mo(110)", "substrate": "SrMoO3(110)"}, "interface": "Mo(110) on SrMoO₃(110) (cubic perovskite structure)", "metal_structure": "bcc", "model": "A clean film on a clean face, at 0 K. It is strained to a common cell with at least six of its atoms to a layer, and never to a smaller one or a multiple of that, even where the two lattices match, so it usually meets the face at many different sites. The work of adhesion is the work to part them, or twice the metal's surface energy if that is less. The contact angle follows from it by the Young–Dupré equation.", "method": "r²SCAN+rVV10 with PAW at 450 eV, in the DFT code. The learned potential PET-MAD searched for the face's reconstruction and the film's placing, and DFT relaxed the lowest that it found, with the ceramic's lower half held and the film's outer layers rigid. There is no dipole correction. Each material's crystal and surface energy, and an insulator's band edges, were calculated once beforehand, and aren't among this design's timed runs.", "check_against_measurements": {"summary": "No measurement of wetting was found for these crystals, so the values are unchecked. On insulating oxides and halides, the same method's changes were 0.73 J/m² off, against 0.84 for predicting none.", "properties": {}}, "warnings": ["This face is polar, so half of its outermost plane was moved to the slab's other side. A real one may be compensated otherwise."], "caution": "Some of these results are doubtful; see the notes after them.", "work_of_adhesion_J_per_m2": 2.84, "work_to_part_J_per_m2": 2.84, "work_to_part_before_sides_relax_J_per_m2": 4.5, "work_to_part_by_PET_MAD_J_per_m2": 2.25, "given_back_as_sides_relax_J_per_m2": {"film": 0.3, "ceramic": 1.35}, "contact_angle_degrees": 99, "metal_surface_energy_J_per_m2": 3.37, "ceramic_surface_energy_mean_of_both_faces_J_per_m2": 1.74, "first_layer_above_highest_ceramic_atom_angstrom": 1.5, "first_layer_to_nearest_ceramic_atom": {"Mo–O": {"least_angstrom": 2.03, "mean_angstrom": 2.32, "film_atoms": 6, "film_atoms_near_the_least": 5, "near_means_within_angstrom": 0.35}, "Mo–Mo": {"least_angstrom": 2.57, "mean_angstrom": 3.05, "film_atoms": 6, "film_atoms_near_the_least": 3, "near_means_within_angstrom": 0.35}, "Mo–Sr": {"least_angstrom": 3.06, "mean_angstrom": 3.46, "film_atoms": 6, "film_atoms_near_the_least": 3, "near_means_within_angstrom": 0.35}}, "in_the_top_angstrom_of_a_cell_of_the_bare_face": "1 O", "area_angstrom2": 44.4, "film_principal_strains": [0.0288, 0.0288], "angle_as_laid_between_film_shortest_in_plane_bond_and_face_shortest_repeat_degrees": 19.5, "k_mesh": [5, 3, 1], "crystals": ["SrMoO₃ is indexed in Pm-3m, with a = 3.961 Å, as DFT relaxed it. It started from the Materials Project's entry mp-18747, which PET-MAD relaxed first."], "structure_relaxed_by_PET_MAD": {"cell_angstrom": [[-5.602, 0.0, 0.0], [0.0, -7.922, 0.0], [0.0, 0.0, 26.854]], "elements": ["O", "O", "Mo", "Mo", "O", "O", "Sr", "Sr", "O", "O", "O", "O", "Mo", "Mo", "O", "O", "Sr", "Sr", "O", "O", "O", "O", "Sr", "Sr", "Mo", "Mo", "O", "O", "O", "O", "Mo", "Mo", "Mo", "Mo", "Mo", "Mo", "Mo", "Mo", "Mo", "Mo", "Mo", "Mo", "Mo", "Mo", "Mo", "Mo", "Mo", "Mo", "Mo", "Mo", "Mo", "Mo", "Mo", "Mo"], "positions_angstrom": [[-3.975, -3.96, 5.5], [-3.975, -7.921, 5.5], [-5.446, -3.958, 6.559], [-5.446, -7.919, 6.559], [-0.023, -1.98, 6.553], [-0.023, -5.941, 6.553], [-2.717, -1.979, 6.534], [-2.717, -5.94, 6.534], [-4.439, -3.962, 8.249], [-4.439, -0.001, 8.249], [-1.554, -3.96, 7.737], [-1.554, -7.921, 7.737], [-2.801, -3.961, 9.346], [-2.801, 0.0, 9.346], [-2.801, -1.98, 9.346], [-2.801, -5.942, 9.346], [0.0, -1.98, 9.346], [0.0, -5.942, 9.346], [-1.212, -3.884, 10.516], [-1.174, -0.114, 10.567], [-3.996, -3.942, 11.015], [-3.972, -7.935, 10.977], [-2.615, -1.94, 11.873], [-2.605, -5.893, 11.918], [0.157, -4.026, 12.441], [0.118, -7.886, 12.319], [-5.406, -1.998, 12.458], [-5.624, -5.957, 11.901], [-1.741, -3.792, 13.258], [-1.705, -7.858, 13.283], [-4.896, -2.253, 14.55], [-7.988, -2.381, 14.898], [-6.809, -4.878, 14.878], [-5.976, -7.492, 14.822], [-4.212, -4.947, 14.766], [-8.842, -7.527, 14.754], [-4.134, -0.898, 16.905], [-6.914, -0.972, 16.906], [-5.954, -3.571, 16.898], [-5.037, -6.218, 16.989], [-8.808, -3.569, 16.913], [-7.867, -6.235, 16.932], [-5.057, -2.264, 19.131], [-7.858, -2.264, 19.131], [-6.924, -4.905, 19.131], [-5.99, -7.546, 19.131], [-4.123, -4.905, 19.131], [-8.791, -7.546, 19.131], [-4.123, -0.944, 21.354], [-6.924, -0.944, 21.354], [-5.99, -3.585, 21.354], [-5.057, -6.225, 21.354], [-8.791, -3.585, 21.354], [-7.858, -6.225, 21.354]]}, "structure_relaxed_by_DFT": {"cell_angstrom": [[-5.602, 0.0, 0.0], [0.0, -7.922, 0.0], [0.0, 0.0, 26.854]], "elements": ["O", "O", "Mo", "Mo", "O", "O", "Sr", "Sr", "O", "O", "O", "O", "Mo", "Mo", "O", "O", "Sr", "Sr", "O", "O", "O", "O", "Sr", "Sr", "Mo", "Mo", "O", "O", "O", "O", "Mo", "Mo", "Mo", "Mo", "Mo", "Mo", "Mo", "Mo", "Mo", "Mo", "Mo", "Mo", "Mo", "Mo", "Mo", "Mo", "Mo", "Mo", "Mo", "Mo", "Mo", "Mo", "Mo", "Mo"], "positions_angstrom": [[-3.975, -3.96, 5.5], [-3.975, -7.921, 5.5], [-5.446, -3.958, 6.559], [-5.446, -7.919, 6.559], [-0.023, -1.98, 6.553], [-0.023, -5.941, 6.553], [-2.717, -1.979, 6.534], [-2.717, -5.94, 6.534], [-4.439, -3.962, 8.249], [-4.439, -0.001, 8.249], [-1.554, -3.96, 7.737], [-1.554, -7.921, 7.737], [-2.801, -3.961, 9.346], [-2.801, 0.0, 9.346], [-2.801, -1.98, 9.346], [-2.801, -5.942, 9.346], [0.0, -1.98, 9.346], [0.0, -5.942, 9.346], [-1.235, -3.895, 10.516], [-1.179, -0.096, 10.524], [-3.988, -3.936, 11.029], [-3.937, -7.925, 10.997], [-2.588, -1.929, 11.873], [-2.584, -5.906, 11.908], [0.203, -4.024, 12.448], [0.168, -7.865, 12.381], [-5.366, -1.971, 12.479], [-5.634, -5.96, 11.904], [-1.675, -3.769, 13.248], [-1.699, -7.881, 13.272], [-4.902, -2.229, 14.534], [-8.042, -2.41, 14.891], [-6.893, -4.918, 14.876], [-6.045, -7.532, 14.855], [-4.269, -5.008, 14.746], [-8.873, -7.512, 14.753], [-4.194, -0.938, 16.927], [-6.966, -1.004, 16.915], [-6.02, -3.62, 16.904], [-5.087, -6.252, 16.993], [-8.878, -3.616, 16.911], [-7.914, -6.276, 16.949], [-5.11, -2.291, 19.113], [-7.91, -2.291, 19.113], [-6.977, -4.931, 19.113], [-6.043, -7.572, 19.113], [-4.176, -4.931, 19.113], [-8.844, -7.572, 19.113], [-4.176, -0.97, 21.336], [-6.977, -0.97, 21.336], [-6.043, -3.611, 21.336], [-5.11, -6.252, 21.336], [-8.844, -3.611, 21.336], [-7.91, -6.252, 21.336]]}, "notes_on_the_results": {"known_limit": "The work to part is the strained film's, while the metal's surface energy is the unstrained one. The contact angle, the cap on the work of adhesion and any interface energy therefore mix the two, and may be biased where the strain changes the film's area by over 5%, as it does in this cell. The size of that bias wasn't calculated. There is no Hubbard U, and no spin unless the metal is a magnet, so the oxide's metal ions at the cut face may be poorly described. "}, "run_times": ["search of a film's placings with PET-MAD (54 atoms): 65 s on 16 vCPUs (AMD EPYC).", "r²SCAN+rVV10 relaxation of a slab, 5 runs (24 to 54 atoms): 39 to 190 s each on 16 vCPUs (AMD EPYC, Intel Xeon)."]}